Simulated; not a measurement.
{"formula": "KAlP", "space_group": "C2/m", "property": "electric field gradients and quadrupole couplings", "method": {"name": "r²SCAN", "program": "dft", "known_error": "In our tests on 74 crystals, 83 quadrupole couplings of various elements lay typically 10% from the measured ones, and within 25% four times in five, though small ones can be far off."}, "notes": ["The gradients are for atoms at rest. Vzz is the tensor's principal value of largest size. A coupling is the size of eQVzz/h, for the isotope's tabulated quadrupole moment Q (Stone, IAEA, INDC(NDS)-0833, 2021)."], "values": {"sites": {"K": {"Vzz_1e21_V_per_m2": -0.79, "asymmetry": 0.06, "isotope": "39K", "quadrupole_coupling_size_MHz": 1.15, "highest_NQR_line_MHz": 0.574}, "Al": {"Vzz_1e21_V_per_m2": -1.39, "asymmetry": 0.58, "Vzz_axis": "at 63° to its shortest bond (to P)", "isotope": "27Al", "quadrupole_coupling_size_MHz": 4.93, "highest_NQR_line_MHz": 1.4}, "P": {"Vzz_1e21_V_per_m2": -1.78, "asymmetry": 0.05}}}, "structure": {"cell": {"a": 10.508, "b": 3.911, "c": 8.041, "beta": 119.48}, "sites": [["K", "4i", 0.0685, 0, 0.3628], ["Al", "4i", 0.3511, 0, 0.9562], ["P", "4i", 0.2909, 0, 0.2161]], "relaxed_in": "r²SCAN", "starting_structure": "a calculated one from the Alexandria database"}, "ground_state": {"method": "r²SCAN", "program": "dft", "energy_above_hull_meV_per_atom": 38, "magnetic_order": "none"}, "notes_on_the_results": {"notes": ["By Löwdin's projections, Al's p orbital along the axis of Vzz holds 0.79 electrons, and the two across it 0.58 each on average. These counts move charge from anions to cations, so they compare only between sites with like neighbours, and to about 0.03 electron. In our tests such counts followed large changes of a gradient, but not always those of about 10%.", "The remaining notes are on the crystal's structure and ground state.", "At its size, the gap in r²SCAN is typically 20 to 40% too narrow, by our tests, and can be under half the real one."]}, "run_times": {"this_property": ["r²SCAN single point with electric field gradients (6 atoms, 288 k-points): 4 s on 4 vCPUs (AMD EPYC).", "r²SCAN single point (6 atoms, 288 k-points): 5 s on 4 vCPUs (AMD EPYC).", "Together these used 36 vCPU-seconds."]}}